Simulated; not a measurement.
{"formula": "Na2UI6", "space_group": "R-3", "property": "refractive index and optical absorption", "method": {"name": "r²SCAN+rVV10 by independent particles, moved to HSE06's gap, without excitons, local fields, phonons or spin–orbit coupling", "program": "dft", "known_error": "We have no test on magnets, and in our tests on 54 other crystals with direct gaps over 1.2 eV, it missed the refractive index measured below the gap by 3% on average."}, "notes": ["Spin–orbit coupling, which is left out, splits a partly filled f shell, and may change the gap and this spectrum markedly.", "The onsets share the error of HSE06's gap. We have no test on such magnets, and in our tests on four magnetic dioxides of actinides HSE06 missed the measured gap by 0.3 eV on average.", "The remaining notes are on the crystal's structure and ground state.", "A partly filled 5f shell has several states in r²SCAN, and a calculation can end in one that is up to 0.1 eV per atom above the lowest, with another gap and another ranking of the magnetic orders.", "The ground state's moments on uranium are the spins alone, without the orbital moments that spin–orbit coupling brings. The real moments on uranium, and their order, may be quite different, or they may vanish.", "r²SCAN puts the filled 5f levels of uranium too high and the empty ones too low, so the real gap may be much wider than r²SCAN's, as it was by 1.5 to 2 eV in our tests of three dioxides.", "With spin–orbit coupling a gap in r²SCAN+rVV10 is usually too narrow, so it needn't be nearer the real one than the gap without.", "r²SCAN+rVV10 can choose the wrong magnetic order, or give one to a crystal that really has none."], "caution": "Some of these results are doubtful; see the notes after them.", "structure": {"cell": {"a": 7.714, "c": 20.765}, "sites": [["Na", "6c", 0, 0, 0.3311], ["U", "3a", 0, 0, 0], ["I", "18f", 0.005, 0.3201, 0.0853]], "relaxed_in": "r²SCAN+rVV10", "starting_structure": "a calculated one from the Materials Project"}, "values": {"refractive_index_at_long_wavelengths": 1.95, "electronic_permittivity": 3.82, "refractive_index_at_589_nm": 2.02, "refractive_index_at_589_nm_by_polarisation": {"across c": 2.02, "along c": 2.03}, "birefringence_at_long_wavelengths": 0.008, "birefringence_at_589_nm": 0.014, "abbe_number": null, "onset_of_direct_absorption_at_1_per_μm_eV": 2.7, "onset_above_band_gap_eV": 0.13, "onset_of_direct_absorption_at_10_per_μm_eV": 3.56, "direct_absorption_at_589_nm_per_μm": 0, "efficiency_of_an_ideal_solar_cell_0.5_μm_thick_by_direct_absorption_percent": 3.3}, "ground_state": {"method": "r²SCAN+rVV10", "program": "dft", "energy_above_hull_meV_per_atom": 0, "magnetic_order": "antiferromagnetic", "kind_of_order_is_decided_in_this_method": false}, "notes_on_the_results": {"notes": ["Every transition is moved up by 1.65 eV, which makes the least direct gap 2.66 eV, as in HSE06. The band gap in HSE06 is 2.57 eV, and without phonons nothing is absorbed between the two.", "The transition across r²SCAN+rVV10's least direct gap is forbidden or nearly so: its Kane energy 2|p|²/m is under 0.01 eV. No transition at that point up to 3.0 eV higher has a mean Kane energy of 1 eV.", "Some polarisation reaches 1 per μm at 2.69 eV, but from 2.85 to 3.23 eV none does, and only at 3.50 eV do they all. By axis, it is first reached at 2.71 eV across c and 2.69 eV along c. In between, the strongest absorption falls back to 0.00 per μm, at 2.99 eV.", "Up to 10 eV, the mean ε₂, smoothed by 0.1 eV, has 5 peaks, of which the lowest in energy and the most prominent are 1.3 at 3.7 eV, 3.0 at 4.9 eV, 4.3 at 6.4 eV and 7.0 at 9.2 eV.", "The mean index rises by 0.0668 from 656 to 486 nm, for an Abbe number of 15.3, which doesn't count, since the crystal absorbs at or near those wavelengths.", "Sunlight (AM1.5G) offers 5.4 mA/cm² above the band gap of 2.57 eV, of which a film 500 nm thick on a mirror, with no reflection at its front, absorbs 1.6 by direct transitions. With only the radiative loss of a perfect absorber with that gap, a film's efficiency would be 3.3%. That is as uncertain as the absorption near the edge.", "The shift exceeds the gap that it corrects, so the strength of the absorption near the edge is uncertain. Where that absorption is strong, the index is uncertain too, even at long wavelengths. In a magnet one shift for all transitions is crude, and those within an ion's own shell, which colour many such crystals, are missing. Its magnetic order, with its orbitals, has less symmetry than the given structure, and so adds to any difference between polarisations. Domains, or warmth, would average that part out. Local fields would lower the index and the absorption most for light polarised perpendicular to its layers. In our tests on four layered semiconductors, that index less the one within the layers was 0.2 to 0.6 too high, so a large birefringence may be half the real one, and a small one many times too small or of the wrong sign. With uranium, spin–orbit coupling could lower the edge by anything from almost nothing to about 1.2 eV, and no value from this spectrum is corrected for that. If p, d or f levels of uranium and I form a band edge, spin–orbit coupling mixes them, which can brighten a weak or forbidden transition, though not one that parity forbids, and can shrink the spread between polarisations. r²SCAN+rVV10 misplaces the f levels of uranium, so the transitions from or to them are unreliable.", "The order of its spins splits polarisations that the given structure makes alike, so the spread of the onsets is unsure, and the birefringence may owe something to that order.", "A weaker band lies below the main absorption, and the onset at 1 per μm may be either's.", "The remaining notes are on the crystal's structure and ground state.", "The magnetic order is undecided, since the states that were compared may fill their orbitals differently.", "In its magnetic order, a distortion strains the crystal by up to 0.4% and shifts atoms by up to 0.01 Å, which is averaged out in the structure that is given.", "The ground state's band edges weren't searched for again with spin–orbit coupling, so its gap with that may be too wide."]}, "run_times": {"this_property": ["HSE06 single point with band energies, 2 runs (18 atoms, 12 k-points, bands at 9 k-points, spin-polarised): 12 to 39 min each on 32 vCPUs (AMD EPYC).", "PBEsol+U single point, 2 runs (18 atoms, 4 k-points, spin-polarised): 15 to 33 s each on 4 vCPUs (AMD EPYC).", "PBEsol+U search for the lowest filling of the orbitals (18 atoms, 4 k-points, spin-polarised, light settings): 2.1 min on 4 vCPUs (AMD EPYC).", "r²SCAN+rVV10 single point with independent-particle optics (18 atoms, 200 k-points, 143 empty bands, k·p interpolation between the k-points, spin-polarised): 80 min on 32 vCPUs (AMD EPYC).", "r²SCAN+rVV10 single point with independent-particle optics (18 atoms, 200 k-points, 1 k-point for the optics, 56 empty bands, spin-polarised): 11 min on 16 vCPUs (Intel Xeon).", "Together these used 73 vCPU-hours."]}}